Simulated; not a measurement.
{"material": "amorphous B₀.₆Sc₀.₄O₁.₅ on monolayer WSe₂", "family": "amorphous insulators on monolayer channels", "design": {"channel": "WSe2", "host": "B", "guest": "Sc", "share": 0.4, "nitrogen": 0}, "what": "one periodic stack of amorphous B₀.₆Sc₀.₄O₁.₅ and monolayer WSe₂, with two interfaces", "formula": "Sc23W12B35H8O91Se24", "method": "A stack is periodic, with one perfect trigonal prismatic sheet of 12 formula units between the two faces of a film of the insulator. The film was melted and quenched alone by the learned potential PET-MAD, with every mass set to 25 u, and four hydrogens on each face, which extra anions balance (two H₂O in an oxide). Restraints kept it within 21 Å, the anions apart, and each hydrogen on an anion near its face. That potential, with D3's dispersion, laid the sheet on the film and set the stack's height. Then r²SCAN+rVV10 relaxed its atoms for up to about eight steps at Γ, and r²SCAN at one other k-point lined up the sheet and the film's middle by the potentials at their atoms. The insulator's edges are medians over 6 cells of the glass alone, which PET-MAD quenched and r²SCAN relaxed. They are from PBE0 with 1/ε∞ of exact exchange, in one snapshot of PET-MAD's zero-point and 300 K vibrations. The sheet is cut from the 2H crystal, as r²SCAN+rVV10 relaxes that. Its edges are the free sheet's in HSE06, each moved as spin–orbit coupling moves r²SCAN's. The code is our DFT code, but for the crystal, the spin–orbit shifts and the glass's ε∞, which are VASP's.", "check_against_measurements": {"summary": "This method failed its check, against 20 barriers for holes by photoemission on MoS₂ and WS₂ of one or more layers. A change of insulator was 1.31 eV off (root mean square), where 0.5 was allowed and predicting no change gives 1.28. The values were 1.0 eV off, and the worst, one each of TiO₂ and ZnO, 2.5 eV. Three changes of channel on silica were 0.95 eV off, against 0.57. Six conduction edges by internal photoemission were from 0.4 eV too low to 1.4 eV too high. These figures are from before hydrogen was tethered to the anions in the melt. The channel's gap, which the barrier for electrons subtracts, is unchecked, as are the density, the permittivity and the bonds.", "properties": {}}, "caveats": ["The barriers rest on the dipoles of the film's faces, which the potential and the assumed amount of hydrogen set, and the standard errors leave that out. The potential feels no long-range field, and nothing keeps a film unpolarised. So a stack's barriers are for the film's middle, between faces whose own can differ by 2 eV. An insulator that is grown on a sheet may meet it quite differently, and its screening of the sheet's gap isn't included.", "A stack has a gap if r²SCAN gives it over 0.3 eV at its one k-point. The others are averaged in, and the mean is unsound if they are the majority.", "By our own rule, a cell is partly crystallised if its cations' strongest Bragg peak is over half a perfect crystal's. Glassy ones have 0.15 to 0.4 of it, and some lie between.", "The hybrid's gaps of these glasses can miss those of real films by about 2 eV either way. Silica's is 9.9 eV against a measured 8.9 (Afanas'ev and Stesmans, 2000).", "The quick quench leaves defects in some films, such as molecules of water, or silicon with under four anions."], "this_stack": {"electron_barrier_ev": 1.986, "hole_barrier_ev": 4.012, "r2scan_gap_at_one_k_point_ev": 2.29}, "mean_of_all_stacks": {"electron_barrier_ev": 2.166, "hole_barrier_ev": 3.831, "percent_with_a_gap": 100.0}, "partly_crystallised": false, "strongest_bragg_peak_of_the_cations": 0.151, "closest_pair_across_without_hydrogen": {"atoms": "Se–O", "angstrom": 3.11}, "hydrogens_on_no_anion": 0, "quench_ps": 15.3, "structure_from_learned_potential": {"lattice_angstrom": [[11.424, 0.0, 0.0], [-5.712, 9.894, 0.0], [0.0, 0.0, 24.628]], "sites_fractional": [["W", 0.1663, 0.6587, 0.0758], ["Se", 0.8322, 0.3241, 0.008], ["Se", 0.833, 0.3256, 0.1429], ["W", 0.333, 0.9925, 0.0761], ["Se", 0.0006, 0.6593, 0.0077], ["Se", 0.9996, 0.6588, 0.1427], ["W", 0.1663, 0.1593, 0.0756], ["Se", 0.8335, 0.8264, 0.0078], ["Se", 0.8328, 0.8256, 0.1431], ["W", 0.3326, 0.4919, 0.0758], ["Se", 0.0, 0.1586, 0.0079], ["Se", 0.9999, 0.159, 0.1433], ["W", 0.4999, 0.8267, 0.076], ["Se", 0.1662, 0.4914, 0.0084], ["Se", 0.1655, 0.4917, 0.1429], ["W", 0.4994, 0.3246, 0.0753], ["Se", 0.1671, 0.9929, 0.0081], ["Se", 0.1655, 0.9923, 0.1431], ["W", 0.6672, 0.6597, 0.0753], ["Se", 0.3334, 0.3257, 0.0081], ["Se", 0.3336, 0.3259, 0.1432], ["W", 0.8332, 0.9929, 0.0758], ["Se", 0.4999, 0.6594, 0.0086], ["Se", 0.5002, 0.6596, 0.1425], ["W", 0.6659, 0.1579, 0.0759], ["Se", 0.3327, 0.826, 0.0087], ["Se", 0.3328, 0.8253, 0.1434], ["W", 0.8339, 0.4919, 0.0749], ["Se", 0.4992, 0.1578, 0.0083], ["Se", 0.4999, 0.1592, 0.1436], ["W", 0.9996, 0.8258, 0.0754], ["Se", 0.6662, 0.4919, 0.0077], ["Se", 0.6678, 0.4921, 0.1415], ["W", 0.9992, 0.3244, 0.0755], ["Se", 0.6662, 0.992, 0.0081], ["Se", 0.6667, 0.9923, 0.1438], ["O", 0.9036, 0.7399, 0.831], ["Sc", 0.4426, 0.1208, 0.5739], ["B", 0.3522, 0.4638, 0.8713], ["O", 0.9953, 0.1925, 0.8718], ["O", 0.997, 0.0131, 0.6589], ["Sc", 0.1167, 0.0161, 0.5941], ["Sc", 0.33, 0.9468, 0.3336], ["O", 0.019, 0.1474, 0.7405], ["B", 0.1292, 0.277, 0.8462], ["O", 0.2197, 0.2034, 0.6934], ["O", 0.0868, 0.1721, 0.5685], ["B", 0.4309, 0.3253, 0.3349], ["O", 0.243, 0.7672, 0.3003], ["O", 0.8587, 0.2487, 0.4501], ["Sc", 0.1074, 0.6273, 0.6904], ["O", 0.754, 0.4792, 0.3344], ["O", 0.9906, 0.453, 0.6436], ["O", 0.5604, 0.7265, 0.5302], ["O", 0.3793, 0.9752, 0.6523], ["O", 0.1569, 0.1802, 0.8182], ["O", 0.1759, 0.9171, 0.3826], ["O", 0.0538, 0.2468, 0.6558], ["B", 0.4555, 0.7267, 0.8699], ["O", 0.2333, 0.3568, 0.8862], ["O", 0.1213, 0.7959, 0.467], ["B", 0.9791, 0.2755, 0.4189], ["B", 0.0869, 0.1013, 0.7764], ["O", 0.4653, 0.7673, 0.704], ["O", 0.7354, 0.6574, 0.4056], ["O", 0.5754, 0.7828, 0.8453], ["B", 0.8986, 0.7215, 0.5459], ["B", 0.8126, 0.6046, 0.827], ["Sc", 0.9888, 0.3365, 0.2916], ["Sc", 0.8066, 0.3845, 0.6984], ["Sc", 0.0541, 0.9605, 0.3328], ["B", 0.5529, 0.5405, 0.8114], ["O", 0.917, 0.3532, 0.8753], ["B", 0.8291, 0.7798, 0.4292], ["O", 0.3556, 0.5434, 0.5581], ["B", 0.8362, 0.6036, 0.6506], ["O", 0.843, 0.6175, 0.2629], ["O", 0.4976, 0.0007, 0.3749], ["B", 0.3342, 0.7442, 0.2757], ["O", 0.098, 0.1448, 0.3196], ["O", 0.7015, 0.1768, 0.6819], ["B", 0.0646, 0.1414, 0.6846], ["O", 0.4444, 0.5903, 0.6482], ["B", 0.217, 0.8158, 0.794], ["O", 0.3144, 0.6318, 0.2497], ["B", 0.3219, 0.2738, 0.6516], ["O", 0.7804, 0.0473, 0.537], ["O", 0.5372, 0.4087, 0.4692], ["O", 0.2897, 0.5187, 0.3576], ["O", 0.5097, 0.4582, 0.3525], ["O", 0.2511, 0.5562, 0.6986], ["Sc", 0.3817, 0.5233, 0.2839], ["O", 0.7776, 0.4073, 0.4599], ["O", 0.8573, 0.8382, 0.31], ["O", 0.6393, 0.0028, 0.7446], ["O", 0.5215, 0.5881, 0.7655], ["B", 0.4226, 0.6779, 0.5373], ["O", 0.321, 0.1736, 0.617], ["Sc", 0.2826, 0.0463, 0.7159], ["O", 0.7602, 0.1324, 0.8803], ["B", 0.361, 0.4996, 0.607], ["Sc", 0.7229, 0.3009, 0.8481], ["O", 0.2456, 0.9348, 0.5713], ["O", 0.776, 0.8276, 0.4665], ["O", 0.4598, 0.2327, 0.3527], ["O", 0.5741, 0.2858, 0.8864], ["B", 0.1908, 0.2597, 0.2961], ["O", 0.4705, 0.8551, 0.2797], ["B", 0.8444, 0.5108, 0.2924], ["Sc", 0.9408, 0.8455, 0.705], ["O", 0.7304, 0.2408, 0.7723], ["O", 0.7025, 0.9467, 0.2971], ["Sc", 0.0333, 0.5016, 0.8196], ["O", 0.7052, 0.1481, 0.3276], ["Sc", 0.5512, 0.9681, 0.6634], ["O", 0.6794, 0.5669, 0.8234], ["O", 0.8498, 0.5078, 0.827], ["O", 0.207, 0.7427, 0.6255], ["O", 0.2158, 0.9984, 0.2822], ["O", 0.4665, 0.2038, 0.728], ["O", 0.1669, 0.6197, 0.8875], ["B", 0.6151, 0.1117, 0.3697], ["O", 0.7868, 0.69, 0.644], ["B", 0.2583, 0.7551, 0.8753], ["O", 0.592, 0.0663, 0.5801], ["O", 0.0899, 0.3766, 0.5765], ["O", 0.1429, 0.9029, 0.6596], ["B", 0.9855, 0.3985, 0.5949], ["B", 0.3617, 0.5545, 0.3994], ["O", 0.9439, 0.857, 0.5561], ["O", 0.7635, 0.6387, 0.5303], ["B", 0.0918, 0.8486, 0.4254], ["B", 0.7701, 0.2937, 0.4405], ["Sc", 0.6934, 0.6339, 0.3162], ["O", 0.1696, 0.3513, 0.2689], ["O", 0.0863, 0.986, 0.7596], ["Sc", 0.6115, 0.8137, 0.7658], ["O", 0.5834, 0.3278, 0.5522], ["B", 0.5226, 0.3285, 0.7094], ["O", 0.6556, 0.2175, 0.409], ["B", 0.7519, 0.0852, 0.2929], ["O", 0.5576, 0.7136, 0.3119], ["O", 0.35, 0.737, 0.5273], ["O", 0.8549, 0.1605, 0.2601], ["Sc", 0.623, 0.3848, 0.3967], ["B", 0.5738, 0.8356, 0.2971], ["Sc", 0.6072, 0.6158, 0.4736], ["O", 0.5614, 0.5433, 0.2498], ["O", 0.2783, 0.3626, 0.6185], ["Sc", 0.7574, 0.8555, 0.549], ["O", 0.9909, 0.3196, 0.3687], ["B", 0.6912, 0.1384, 0.7363], ["O", 0.376, 0.5922, 0.8856], ["O", 0.0591, 0.2509, 0.4512], ["O", 0.9306, 0.6393, 0.6924], ["O", 0.6519, 0.4343, 0.7213], ["O", 0.9663, 0.8471, 0.4149], ["O", 0.4512, 0.4514, 0.8454], ["B", 0.9008, 0.2262, 0.8768], ["B", 0.3827, 0.64, 0.6857], ["O", 0.1407, 0.6861, 0.774], ["O", 0.125, 0.3802, 0.8082], ["O", 0.404, 0.1733, 0.5008], ["O", 0.3318, 0.3042, 0.2963], ["O", 0.7789, 0.4783, 0.6282], ["Sc", 0.1061, 0.3642, 0.7285], ["O", 0.922, 0.4618, 0.2774], ["B", 0.2442, 0.8823, 0.6296], ["B", 0.1221, 0.2835, 0.6036], ["O", 0.8846, 0.3521, 0.5574], ["O", 0.6641, 0.9195, 0.6117], ["B", 0.5031, 0.3025, 0.5058], ["O", 0.9703, 0.6563, 0.5534], ["O", 0.9839, 0.4394, 0.7414], ["O", 0.7504, 0.7876, 0.7306], ["O", 0.2986, 0.9207, 0.7641], ["O", 0.3943, 0.805, 0.8786], ["O", 0.4549, 0.3726, 0.6743], ["Sc", 0.7843, 0.4584, 0.5437], ["O", 0.4338, 0.5943, 0.4412], ["Sc", 0.1832, 0.7533, 0.536], ["Sc", 0.6177, 0.5914, 0.6946], ["O", 0.2062, 0.8265, 0.8514], ["Sc", 0.9612, 0.2227, 0.5196], ["B", 0.6787, 0.0186, 0.5747], ["H", 0.5651, 0.4706, 0.2318], ["H", 0.2556, 0.0858, 0.2653], ["H", 0.8135, 0.8921, 0.3021], ["H", 0.9049, 0.6536, 0.2327], ["H", 0.7297, 0.0375, 0.8761], ["H", 0.9943, 0.7629, 0.8412], ["H", 0.219, 0.5765, 0.8994], ["H", 0.5069, 0.3115, 0.8798]]}, "structure_after_r2scan": {"lattice_angstrom": [[11.424, 0.0, 0.0], [-5.712, 9.894, 0.0], [0.0, 0.0, 24.628]], "sites_fractional": [["W", 0.165, 0.653, 0.077], ["Se", 0.8304, 0.3187, 0.0088], ["Se", 0.8316, 0.3199, 0.1446], ["W", 0.3315, 0.9866, 0.077], ["Se", 0.9986, 0.654, 0.0089], ["Se", 0.9985, 0.6535, 0.1441], ["W", 0.1651, 0.1541, 0.0764], ["Se", 0.8313, 0.82, 0.009], ["Se", 0.8313, 0.8199, 0.1453], ["W", 0.3315, 0.4867, 0.0768], ["Se", 0.9976, 0.1524, 0.0088], ["Se", 0.9992, 0.1535, 0.1446], ["W", 0.4974, 0.8201, 0.0772], ["Se", 0.1646, 0.486, 0.0091], ["Se", 0.1638, 0.4857, 0.1446], ["W", 0.4981, 0.319, 0.0764], ["Se", 0.1649, 0.9868, 0.0088], ["Se", 0.1649, 0.9878, 0.1442], ["W", 0.6653, 0.6536, 0.0771], ["Se", 0.3324, 0.3205, 0.0087], ["Se", 0.3319, 0.32, 0.1445], ["W", 0.8317, 0.9865, 0.0772], ["Se", 0.4993, 0.654, 0.0096], ["Se", 0.498, 0.6542, 0.1446], ["W", 0.6644, 0.1528, 0.077], ["Se", 0.3309, 0.82, 0.0094], ["Se", 0.3307, 0.8199, 0.1452], ["W", 0.8322, 0.4861, 0.0763], ["Se", 0.4978, 0.1522, 0.0088], ["Se", 0.498, 0.1531, 0.1449], ["W", 0.9977, 0.8204, 0.0768], ["Se", 0.665, 0.4868, 0.0086], ["Se", 0.6658, 0.4854, 0.1434], ["W", 0.9976, 0.319, 0.0766], ["Se", 0.6646, 0.986, 0.0094], ["Se", 0.6644, 0.9864, 0.145], ["O", 0.9044, 0.7435, 0.7992], ["Sc", 0.4433, 0.1244, 0.5754], ["B", 0.3532, 0.4771, 0.8733], ["O", 0.9969, 0.204, 0.8727], ["O", 0.0009, 0.0155, 0.6621], ["Sc", 0.1149, 0.016, 0.5958], ["Sc", 0.3412, 0.9663, 0.3392], ["O", 0.0211, 0.1522, 0.7422], ["B", 0.1316, 0.2872, 0.8476], ["O", 0.2226, 0.2123, 0.6955], ["O", 0.0874, 0.1733, 0.5697], ["B", 0.4252, 0.3107, 0.3357], ["O", 0.2556, 0.7758, 0.3165], ["O", 0.878, 0.2716, 0.4515], ["Sc", 0.1126, 0.6339, 0.6897], ["O", 0.7495, 0.4686, 0.3371], ["O", 0.9949, 0.4587, 0.6431], ["O", 0.561, 0.7283, 0.529], ["O", 0.3834, 0.9814, 0.6508], ["O", 0.1598, 0.1899, 0.8201], ["O", 0.1832, 0.939, 0.3858], ["O", 0.0539, 0.2492, 0.6566], ["B", 0.4545, 0.7354, 0.8702], ["O", 0.2353, 0.3677, 0.8872], ["O", 0.1252, 0.8038, 0.467], ["B", 0.9782, 0.2606, 0.4178], ["B", 0.0922, 0.1101, 0.7782], ["O", 0.4658, 0.7729, 0.7016], ["O", 0.7322, 0.6557, 0.4049], ["O", 0.5733, 0.7869, 0.8446], ["B", 0.8983, 0.7238, 0.5464], ["B", 0.8107, 0.6091, 0.814], ["Sc", 0.9884, 0.3248, 0.2898], ["Sc", 0.8116, 0.3922, 0.6995], ["Sc", 0.0529, 0.9558, 0.3308], ["B", 0.5525, 0.5517, 0.8105], ["O", 0.9192, 0.3657, 0.8738], ["B", 0.8283, 0.7779, 0.4276], ["O", 0.3579, 0.5428, 0.5563], ["B", 0.8386, 0.6068, 0.6518], ["O", 0.8315, 0.5959, 0.2622], ["O", 0.5062, 0.9997, 0.3799], ["B", 0.3354, 0.7456, 0.2863], ["O", 0.0908, 0.1359, 0.3143], ["O", 0.7036, 0.1841, 0.681], ["B", 0.0657, 0.145, 0.6865], ["O", 0.4454, 0.595, 0.6462], ["B", 0.2252, 0.8249, 0.7917], ["O", 0.302, 0.6284, 0.2605], ["B", 0.3229, 0.2789, 0.6529], ["O", 0.7808, 0.0499, 0.5351], ["O", 0.5355, 0.4087, 0.4703], ["O", 0.2829, 0.4939, 0.3595], ["O", 0.5056, 0.4428, 0.3545], ["O", 0.2535, 0.5598, 0.6976], ["Sc", 0.3743, 0.5139, 0.2841], ["O", 0.7735, 0.408, 0.4615], ["O", 0.8558, 0.8245, 0.3082], ["O", 0.6389, 0.0096, 0.7435], ["O", 0.5186, 0.5942, 0.7636], ["B", 0.4231, 0.6785, 0.5362], ["O", 0.3197, 0.1752, 0.6197], ["Sc", 0.2856, 0.0542, 0.7151], ["O", 0.7624, 0.1464, 0.8826], ["B", 0.3614, 0.5014, 0.606], ["Sc", 0.7228, 0.3095, 0.8473], ["O", 0.2454, 0.9386, 0.5716], ["O", 0.778, 0.8279, 0.4655], ["O", 0.4521, 0.2146, 0.3529], ["O", 0.5735, 0.2975, 0.8826], ["B", 0.1896, 0.2506, 0.2925], ["O", 0.4734, 0.8532, 0.2826], ["B", 0.8383, 0.4965, 0.2949], ["Sc", 0.938, 0.8456, 0.7111], ["O", 0.7349, 0.2481, 0.7717], ["O", 0.7051, 0.9367, 0.2962], ["Sc", 0.0377, 0.5114, 0.8192], ["O", 0.7083, 0.1378, 0.3276], ["Sc", 0.5546, 0.974, 0.6622], ["O", 0.6809, 0.5785, 0.8206], ["O", 0.8502, 0.5165, 0.822], ["O", 0.2118, 0.748, 0.6249], ["O", 0.2108, 0.9852, 0.2824], ["O", 0.4724, 0.2113, 0.7264], ["O", 0.1654, 0.6347, 0.8885], ["B", 0.6246, 0.1074, 0.3712], ["O", 0.7916, 0.6953, 0.6459], ["B", 0.2591, 0.7675, 0.8741], ["O", 0.5949, 0.0706, 0.5792], ["O", 0.0903, 0.3778, 0.5764], ["O", 0.1467, 0.9058, 0.6606], ["B", 0.9868, 0.4019, 0.5948], ["B", 0.359, 0.5413, 0.3999], ["O", 0.9433, 0.859, 0.5569], ["O", 0.7628, 0.641, 0.5313], ["B", 0.096, 0.8586, 0.4258], ["B", 0.7794, 0.3021, 0.4405], ["Sc", 0.69, 0.6234, 0.3148], ["O", 0.172, 0.3446, 0.2648], ["O", 0.0943, 0.9957, 0.7618], ["Sc", 0.6072, 0.82, 0.7653], ["O", 0.5814, 0.3313, 0.5543], ["B", 0.5267, 0.3368, 0.7088], ["O", 0.6692, 0.2196, 0.408], ["B", 0.7528, 0.0749, 0.2919], ["O", 0.5541, 0.7045, 0.3132], ["O", 0.3493, 0.7367, 0.5274], ["O", 0.8525, 0.1514, 0.2578], ["Sc", 0.6161, 0.3733, 0.3978], ["B", 0.5743, 0.8285, 0.2982], ["Sc", 0.6065, 0.6151, 0.4727], ["O", 0.5534, 0.5317, 0.2511], ["O", 0.2783, 0.3655, 0.6189], ["Sc", 0.7576, 0.8565, 0.5475], ["O", 0.9884, 0.2959, 0.3667], ["B", 0.6927, 0.1457, 0.7354], ["O", 0.3747, 0.6038, 0.8887], ["O", 0.0455, 0.2189, 0.4503], ["O", 0.9329, 0.6394, 0.6932], ["O", 0.6548, 0.4443, 0.7212], ["O", 0.9646, 0.8411, 0.4132], ["O", 0.4542, 0.4695, 0.8465], ["B", 0.9029, 0.2387, 0.8776], ["B", 0.384, 0.6447, 0.6838], ["O", 0.1506, 0.6932, 0.7726], ["O", 0.1288, 0.3898, 0.8086], ["O", 0.4031, 0.1748, 0.5024], ["O", 0.329, 0.2958, 0.2975], ["O", 0.7804, 0.4821, 0.6287], ["Sc", 0.1097, 0.3691, 0.729], ["O", 0.92, 0.4504, 0.2825], ["B", 0.247, 0.887, 0.6295], ["B", 0.1218, 0.2853, 0.6044], ["O", 0.8849, 0.3552, 0.5579], ["O", 0.6668, 0.9231, 0.6104], ["B", 0.5015, 0.3046, 0.5075], ["O", 0.9711, 0.6596, 0.5532], ["O", 0.9889, 0.4462, 0.7411], ["O", 0.7455, 0.7957, 0.7284], ["O", 0.3069, 0.9278, 0.7609], ["O", 0.3949, 0.8159, 0.8761], ["O", 0.4573, 0.3791, 0.6737], ["Sc", 0.7834, 0.4607, 0.5446], ["O", 0.4326, 0.5918, 0.441], ["Sc", 0.1845, 0.7577, 0.5355], ["Sc", 0.6169, 0.5988, 0.6934], ["O", 0.209, 0.8383, 0.8481], ["Sc", 0.9628, 0.2226, 0.5197], ["B", 0.6804, 0.0217, 0.5733], ["H", 0.5532, 0.4577, 0.232], ["H", 0.2242, 0.0145, 0.2451], ["H", 0.8132, 0.8783, 0.2982], ["H", 0.8973, 0.6343, 0.2333], ["H", 0.7302, 0.0508, 0.8809], ["H", 0.9929, 0.7768, 0.8153], ["H", 0.2132, 0.5914, 0.9046], ["H", 0.501, 0.3169, 0.8791]]}, "definitions": "The barrier for holes is the channel's valence edge less the insulator's, and that for electrons is the insulator's conduction edge less the channel's. By our own rule, the glass's valence edge passes over one filled level for every 20 anions, which in oxides usually puts it 0.2 to 0.7 eV under the highest, and with nitrogen can put it further. Its conduction edge passes over up to as many empty levels that are spread over fewer than ten atoms.", "run_times": ["r²SCAN and HSE06 on the channel in our DFT code, 2 runs (3 to 12 atoms): 24 to 45 s each on 16 vCPUs (AMD EPYC, Intel Xeon).", "melt, quench and vibrations of the glass with PET-MAD, 6 runs (120 atoms): 2,357 to 3,299 s each on 4 vCPUs (AMD EPYC).", "r²SCAN relaxation of the glass in our DFT code, 6 runs (120 atoms): 150 to 556 s each on 16 vCPUs (AMD EPYC).", "levels of the glass in our DFT code, once with HSE06 and twice with dielectric-dependent PBE0, 6 runs (120 atoms): 279 to 596 s each on 16 vCPUs (AMD EPYC, Intel Xeon).", "melt and quench of the film with PET-MAD, 16 runs (157 atoms): 1,929 to 2,889 s each on 4 vCPUs (AMD EPYC).", "relaxation of the sheet on the film with PET-MAD and D3, 16 runs (193 atoms): 492 to 846 s each on 4 vCPUs (AMD EPYC).", "r²SCAN+rVV10 relaxation of the stack in our DFT code, 16 runs (193 atoms): 77 to 153 s each on 16 vCPUs (AMD EPYC, Intel Xeon)."]}